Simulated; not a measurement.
{"formula": "K4LiPu3O8", "space_group": "C2/m", "property": "magnetic ordering temperature, exchange couplings and magnons", "method": {"name": "r²SCAN linear response, with a classical Monte Carlo", "program": "The DFT code and UppASD 6.0.2", "known_error": "Our tests had too few crystals with such spins to give its error, but a weak ferromagnet's temperature can be over ten times too high."}, "notes": ["These values belong to the calculated collinear order, which may well not be the real one, and another order would have others.", "The spins are turned slightly, with all the electrons free to relax, and the energy is mapped on E = −Σ J e·e over pairs of unit vectors, so a positive J favours parallel spins.", "The response is on a k-mesh of 343 points, with 172 empty bands and a smearing of 0.1 eV.", "The response leaves out the U with which the crystal was relaxed.", "The Curie–Weiss temperature is much rougher than an ordering temperature, and can have the wrong sign where couplings compete.", "An element's sites are numbered as they come in the structure.", "The remaining notes are on the crystal's structure and ground state.", "r²SCAN+U can choose the wrong magnetic order, or give one to a crystal that really has none.", "With a U, an order of the f orbitals can distort a crystal far more than it really does."], "caution": "Some of these results are doubtful; see the notes after them.", "structure": {"cell": {"a": 12.153, "b": 7.009, "c": 7.374, "beta": 123.27}, "sites": [["K", "2a", 0, 0, 0], ["K", "2b", 0, 0.5, 0], ["K", "4e", 0.25, 0.25, 0], ["Li", "2c", 0, 0, 0.5], ["Pu", "2d", 0, 0.5, 0.5], ["Pu", "4f", 0.25, 0.25, 0.5], ["O", "4i", 0.2399, 0, 0.6872], ["O", "4i", 0.2705, 0, 0.3063], ["O", "8j", 0.0232, 0.2714, 0.3121]], "relaxed_in": "r²SCAN+U (U = 1 eV on Pu)", "starting_structure": "a calculated one from the Alexandria database"}, "values": {"curie_temperature_K": null}, "ground_state": {"method": "r²SCAN+U", "program": "dft", "energy_above_hull_meV_per_atom": 48, "magnetic_order": "ferrimagnetic", "kind_of_order_is_decided_in_this_method": false}, "notes_on_the_results": {"notes": ["Because of the f moments of Pu, none of the figures below is given as a value.", "An oxide or a halide without a gap is often a false metal, whose couplings can be far from the real crystal's.", "In this calculation it has a gap of only 0.07 eV. That is judged on a k-mesh, between whose points so narrow a gap may close. Its spins are Pu2 4.42 and Pu1 3.99 μB, with what they induce around them. Spin–orbit coupling is left out, and the functional describes the f moments of Pu badly, so what follows may be far from the truth.", "The chief couplings in meV, each with the first atom's number of such neighbours and how their spins lie: Pu2–Pu2 +14.8 (2 at 3.50 Å, parallel), +1.0 (2 at 7.01 Å, parallel), +0.4 (2 at 7.01 Å, parallel), 0.0 (2 at 7.01 Å, parallel), +0.01 (6 at 7.38 Å, parallel); Pu2–Pu1 +1.1 (2 at 3.51 Å, opposed), +0.44 (2 at 6.07 Å, opposed); Pu1–Pu1 +0.7 (4 at 7.01 Å, parallel), 0.0 (2 at 7.01 Å, parallel).", "All of one atom's couplings add up to: Pu2 +29.7, Pu1 −3.45 meV. In such a sum each counts as positive where it favours this order. The model fades them out between 7 and 14 Å, and each sum is of the faded ones, though the chief couplings are given whole. In the model, parallel spins lie 4.3 meV per spin below this order, with the structure held.", "Cooled in UppASD, the model ends in another collinear order, 4.3 meV per spin below this order. That gain is 31.4% of the cooled state's energy. In that state the Pu2–Pu1 pairs at 3.51 Å that are opposed in this order have a mean cosine of +1.00, and the Pu2–Pu1 pairs at 6.07 Å that are opposed in this order have a mean cosine of +1.00.", "In a classical Monte Carlo (UppASD) the cooled state orders at 32 K, against 130 K in mean field. That state isn't the collinear order that was calculated. Couplings from small turns may not hold so far from the calculated order, so they suggest only that turning some spins would lower it. In one direction its order has next to no stiffness, since its layers or chains are hardly coupled or since couplings cancel, and a lone layer or chain of such spins never quite orders. So the Monte Carlo's figure is only an estimate: the temperature at which the order spreads across the finite sample that was simulated, or across one of its layers. Whether and where the real crystal orders would depend on its anisotropy and on quantum fluctuations, which are left out. The Curie–Weiss temperature is +110 K for these classical spins, and would be (S + 1)/S times that for quantum spins S with the same magnons. In a ferrimagnet the Curie–Weiss temperature describes only the susceptibility far above the transition, and says little about the transition itself.", "The remaining notes are on the crystal's structure and ground state.", "The crystal's structure is within 0.1 Å of space group R-3m.", "The crystal's relaxation began in space group R-3m with 16 atoms in the primitive cell, and didn't keep that symmetry.", "The ground state's moments on plutonium are the spins alone, without the orbital moments that spin–orbit coupling brings. The real moments on plutonium, and their order, may be quite different, or they may vanish.", "The magnetic order is undecided, since the lowest states are too close to rank with confidence.", "Against the structure on which the magnetic orders were first compared, the lowest one's relaxation shifts atoms by up to 0.05 Å.", "The ground state's Fermi level lies about 0.2 eV above a gap of about 0.8 eV, with 1 electron between them for every 16 atoms.", "The crystal comes out as a metal with its U, which suits insulators: a U favours moments, and an order of charges or orbitals that would open a gap can be missed."]}, "run_times": {"this_property": ["r²SCAN single point (16 atoms, 60 k-points, spin-polarised, light settings): 57 s on 4 vCPUs (Intel Xeon).", "r²SCAN single point with exchange couplings (16 atoms, 7×7×7 k-mesh, spin-polarised): 63 min on 16 vCPUs (Intel Xeon).", "UppASD, classical Heisenberg Monte Carlo temperature scan with the model's ground state (3 spins and 195 couplings per cell, supercells of some thousands of spins): 54 s on 16 vCPUs (AMD EPYC).", "Together these used 17 vCPU-hours."]}}